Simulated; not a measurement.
{"formula": "C8H5NO3", "space_group": "P2_1/c", "property": "orbital make-up of the electronic states", "method": {"name": "r²SCAN+rVV10, with Löwdin's projections of the states", "program": "our DFT code", "known_error": "In our tests on 61 crystals, our DFT code and VASP agreed within 0.05 eV on a centre and 1 point on a share nine times in ten, but another choice of orbitals often changes a share by 10 to 60% of itself, and typically moves a centre by 0.1 eV, or by 0.3 for an early metal's d and 0.7 for a metal's p."}, "notes": ["Our DFT code projects the states on free atoms' orbitals, made orthogonal by Löwdin's method, and our own script averages over energy, so counts and shares are approximate.", "A shell's centre is the mean energy of the middle 80% of its filled states, over all its element's atoms, and its marks are the means around their 10% and 90% points. Its count includes its share of the bonds, so a formally empty shell has one too.", "Energies are from the valence-band top, and states are counted down to −12 eV. A shell may have gaps between its marks, so its centre is a mean and needn't be a level. Weight in a distant band can pull a mark far out, and the centre too.", "The shares of the highest filled and the lowest empty state are means over any states that are degenerate with them. Those within 0.3 eV can differ, since a flatter band nearby can outweigh that state.", "The rest of the states lies in shells that aren't named, such as most elements' outer s, or in no orbital, as between the atoms.", "The remaining notes are on the crystal's structure and ground state.", "In a crystal of molecules, the gap in r²SCAN+rVV10 was typically 35 to 45% narrower than by G₀W₀ in our tests."], "caution": "Some of these results are doubtful; see the notes after them.", "structure": {"cell": {"a": 8.072, "b": 7.903, "c": 10.705, "beta": 97.04}, "sites": [["C", "4e", 0.0567, 0.0757, 0.1827], ["C", "4e", 0.1418, 0.1706, 0.0914], ["C", "4e", 0.1581, 0.1529, 0.58], ["C", "4e", 0.2509, 0.1361, 0.4822], ["C", "4e", 0.2964, 0.6784, 0.9507], ["C", "4e", 0.3104, 0.5101, 0.924], ["C", "4e", 0.3751, 0.7333, 0.359], ["C", "4e", 0.4316, 0.6476, 0.7829], ["H", "4e", 0.0642, 0.5636, 0.6776], ["H", "4e", 0.1099, 0.0538, 0.6351], ["H", "4e", 0.2365, 0.7318, 0.0264], ["H", "4e", 0.3865, 0.5982, 0.3508], ["H", "4e", 0.4982, 0.6542, 0.7018], ["O", "4e", 0.0158, 0.6465, 0.2391], ["O", "4e", 0.2861, 0.209, 0.9377], ["O", "4e", 0.3932, 0.0106, 0.3211], ["N", "4e", 0.2172, 0.0859, 0.008]], "relaxed_in": "r²SCAN+rVV10", "starting_structure": "a measured one from the Crystallography Open Database"}, "values": {"filled_shells": {"C 2p": {"electrons_per_atom": 2.6, "centre_eV": -5.48, "lower_mark_eV": -10.0, "upper_mark_eV": -1.4}, "H 1s": {"electrons_per_atom": 0.7, "centre_eV": -6.89, "lower_mark_eV": -10.2, "upper_mark_eV": -3.9}, "O 2p": {"electrons_per_atom": 4.2, "centre_eV": -5.34, "lower_mark_eV": -9.1, "upper_mark_eV": -1.7}, "N 2p": {"electrons_per_atom": 3.2, "centre_eV": -4.14, "lower_mark_eV": -9.1, "upper_mark_eV": -1.5}}, "shares_within_0.3_eV_of_the_valence_band_top_percent": {"C 2p": 84, "N 2p": 13, "O 2p": 2, "the rest": 1}, "shares_within_0.3_eV_of_the_conduction_band_bottom_percent": {"C 2p": 47, "O 2p": 31, "N 2p": 20, "the rest": 2}, "shares_of_the_highest_filled_state_percent": {"C 2p": 88, "N 2p": 10, "O 2p": 1, "the rest": 1}, "shares_of_the_lowest_empty_state_percent": {"C 2p": 45, "O 2p": 30, "N 2p": 22, "the rest": 3}}, "ground_state": {"method": "r²SCAN+rVV10", "program": "our DFT code", "energy_above_hull_meV_per_atom": 441, "magnetic_order": "none"}, "notes_on_the_results": {"notes": ["What a shell has below the lowest energy that is counted, as in the 2s bands of N, O and F, is left out, so its count can be short. That limit may run through a band here, so the marks and centres of C 2p and H 1s may depend on it.", "The remaining notes are on the crystal's structure and ground state.", "Its volume ends 5% smaller than in the measured structure from which it began. The calculation leaves out thermal and zero-point expansion."]}, "run_times": {"this_property": ["Our DFT code, r²SCAN+rVV10 single point with density of states (68 atoms, 36 k-points, 294-point k-mesh for the density of states): 2.5 min on 16 vCPUs (Intel Xeon)."]}}